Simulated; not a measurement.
{"formula": "Cs2Np2Se5", "space_group": "Cmce", "property": "relaxed structure and formation energy", "method": {"name": "r²SCAN+rVV10", "program": "dft", "known_error": "On compounds of Pa to Cm in our tests, with or without rVV10, it missed over 50 measured formation enthalpies by 0.07 to 0.08 eV per atom and 147 volumes by 2.2% on average."}, "notes": ["A learned potential took the relaxation's first steps, and DFT finished it. No distortion of lower symmetry was looked for, except any that an order of spins or orbitals brings, so the crystal may be unstable against one.", "The values with spin–orbit coupling rest on a further run, with no atom moved and the spins started along c. All the others leave it out. With Pa to Cm we haven't tested the coupling's effect on the formation energy against measurement, and it can differ much between functionals and between programs.", "The hull is built from a list of measured and predicted phases of these elements, in the same method. Most of those were relaxed by a learned potential and then loosely by DFT, which in a few left the potential's cell as it was.", "In our tests the cohesive energies of Th to Cm missed by up to 1 eV per atom.", "A label such as Se1 counts that element's sites, in the structure's order.", "The formation energy is relative to bcc Cs, α-Np and trigonal Se.", "Our list of phases has no other structure of this formula, so none was compared.", "A partly filled 5f shell has several states in r²SCAN, and a calculation can end in one that is up to 0.1 eV per atom above the lowest, with another gap and another ranking of the magnetic orders.", "The moments on neptunium are the spins alone, without the orbital moment, which opposes the spin and is usually as large or larger. The real moments on neptunium, and their order, may be quite different, or they may vanish.", "Neptunium has no stable isotope, so this crystal is radioactive.", "r²SCAN+rVV10 can give a metal moments that are too large, or that the real one lacks, and can choose the wrong order."], "caution": "Some of these results are doubtful; see the notes after them.", "values": {"formation_energy_eV_per_atom": -1.589, "energy_above_hull_meV_per_atom": 41, "cohesive_energy_eV_per_atom": 4.36, "band_gap_eV": 0.0, "states_at_fermi_level_per_eV_per_atom": 0.13, "unenhanced_sommerfeld_coefficient_mJ_per_K2_per_mol_of_atoms": 0.31, "density_g_per_cm3": 6.83, "volume_Å3_per_atom": 30.66, "magnetic_order": "ferromagnetic", "kind_of_order_is_decided_in_this_method": false, "net_moment_μB_per_formula_unit": 6.0, "formation_energy_with_spin_orbit_eV_per_atom": -1.581, "band_gap_with_spin_orbit_eV": 0.0, "states_at_fermi_level_with_spin_orbit_per_eV_per_atom": 0.15, "dimensions_of_bonding": 3, "is_polar": false, "nearest_neighbours_Å": {"Np–Se": 2.85, "Cs–Se": 3.56}, "neighbours": {"Cs": "7 Se at 3.56 to 3.63 Å", "Np": "8 Se (2 at 2.85, 4 at 3.01 and 2 at 3.02 Å) and 1 Np at 3.62 Å", "Se1": "4 Np at 3.01 Å and 2 Cs at 3.59 Å", "Se2": "3 Np (1 at 2.85, 1 at 3.01 and 1 at 3.02 Å) and 3 Cs (1 at 3.56, 1 at 3.57 and 1 at 3.63 Å)"}, "lowest_mixture_of_other_formulas": [{"formula": "CsNpSe2", "space_group": "P6_3/mmc", "share_of_atoms": 0.533, "formation_energy_eV_per_atom": -1.803, "structure_is_from": "Alexandria"}, {"formula": "CsNp2Se5", "space_group": "Cmcm", "share_of_atoms": 0.356, "formation_energy_eV_per_atom": -1.565, "structure_is_by_analogy": true}, {"formula": "Cs2Se3", "space_group": "Cmc2_1", "share_of_atoms": 0.111, "formation_energy_eV_per_atom": -1.013, "structure_is_from": "the Materials Project"}], "energy_above_that_mixture_meV_per_atom": 41}, "structure": {"cell": {"a": 17.215, "b": 8.006, "c": 8.008}, "sites": [["Cs", "8d", 0.2083, 0, 0], ["Np", "8f", 0, 0.1594, 0.3397], ["Se", "4a", 0, 0, 0], ["Se", "16g", 0.1034, 0.1439, 0.6437]], "relaxed_in": "r²SCAN+rVV10", "before_relaxation": {"source": "a calculated one from the Alexandria database", "space_group": "Cmce", "cell": {"a": 17.63, "b": 7.969, "c": 7.973}, "sites": [["Cs", "8d", 0.2062, 0, 0], ["Np", "8f", 0, 0.1613, 0.3386], ["Se", "4a", 0, 0, 0], ["Se", "16g", 0.1022, 0.1438, 0.6437]]}}, "notes_on_the_results": {"notes": ["The states at the Fermi level are averaged over about 0.1 eV. Its bands overlap so little that this average may be what gives it most of them, so they and the Sommerfeld coefficient are only rough.", "Through its 8 Se, Np shares faces with 5 Np, and corners with 2 Np. That count leaves out Cs.", "The relaxed crystal is itself among the listed phases, one from Alexandria.", "The magnetic order is undecided, since the lowest states are too close to rank with confidence.", "It has no gap, as the valence and conduction bands overlap, by at least 0.10 eV. r²SCAN puts the filled 5f levels of neptunium too high and the empty ones too low, which can close a gap, and then makes its magnetic order unreliable.", "With spin–orbit coupling it has no gap, as the valence and conduction bands, of both spins together, overlap by at least 0.05 eV. Without it there is none, as they overlap by at least 0.10 eV. The two overlaps come from different k-points, so a change in them needn't all be the coupling's.", "Its bands, in r²SCAN+rVV10, touch or overlap only slightly, and that functional can close a real gap."]}, "run_times": {"relaxation_and_ground_state": ["The learned potential PET-OMat, first guess at the structure, which DFT may not use (18 atoms): 7 s on 4 vCPUs (AMD EPYC).", "r²SCAN+rVV10 single point (18 atoms, 16 k-points, spin-polarised): 4.6 min on 4 vCPUs (Intel Xeon).", "r²SCAN+rVV10 single point, 16 runs (spin-polarised): from 68 s to 12 min (both of those: 18 atoms, 90 k-points, light settings) on 16 vCPUs, summing to 72 min.", "r²SCAN+rVV10 single point (72 atoms, 64 k-points, spin-polarised, light settings): 54 min on 32 vCPUs (Intel Xeon).", "r²SCAN+rVV10 relaxation (18 atoms, 90 k-points, spin-polarised, 6 steps): 13 min on 16 vCPUs (Intel Xeon).", "r²SCAN+rVV10 single point with band energies, 3 runs (18 atoms, 144 k-points, spin-polarised): from 3.4 min (bands at 7 k-points) to 4.7 min (bands at 96 k-points) on 16 vCPUs (Intel Xeon), summing to 12 min.", "r²SCAN+rVV10 single point with density of states (18 atoms, 36 k-points, 288-point k-mesh for the density of states, spin-polarised): 2.0 min on 16 vCPUs (Intel Xeon).", "r²SCAN+rVV10+SOC single point with density of states (18 atoms, 36 k-points, 288-point k-mesh for the density of states): 25 min on 16 vCPUs (Intel Xeon).", "r²SCAN+rVV10+SOC single point with band energies (18 atoms, 36 k-points, bands at 15 k-points): 18 min on 16 vCPUs (Intel Xeon).", "Together these used 67 vCPU-hours."]}}